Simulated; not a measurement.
{"formula": "Ba2Ru2Ga5", "space_group": "P4/mmm", "property": "Bader charges", "method": {"name": "r²SCAN, with Bader's analysis of the density", "program": "our DFT code", "known_error": "In our tests on over 100 crystals, our DFT code's and VASP's mean charges of an element differed by 0.01 e in the median, and by about 0.3 e at most, in perchlorates, where our DFT code's match a calculation with all the electrons."}, "notes": ["Sites are numbered by element in the order of the structure's list, and are given only where an element's atoms differ by 0.05 e or more.", "A Bader charge is not an oxidation state: in a salt it's usually smaller, and in an alloy it also counts how the atoms share the space.", "Our own script averages the atoms' charges, and gives any maximum of the density on a bond between two like atoms of a non-metal or metalloid to those atoms.", "Electrons between the atoms, as in an electride, count as an atom's unless the density has a maximum there."], "values": {"mean_charges_e": {"Ba": 1.3, "Ru": -1.08, "Ga": -0.09}, "charges_of_unlike_sites_e": {"Ba1": 1.27, "Ba2": 1.33, "Ga1": 0.0, "Ga2": -0.11}, "mean_basin_volumes_Å3": {"Ba": 29.6, "Ru": 27.6, "Ga": 24.1}}, "structure": {"cell": {"a": 4.755, "c": 10.395}, "sites": [["Ba", "1a", 0, 0, 0], ["Ba", "1b", 0, 0, 0.5], ["Ru", "2h", 0.5, 0.5, 0.2249], ["Ga", "1c", 0.5, 0.5, 0], ["Ga", "4i", 0, 0.5, 0.2505]], "relaxed_in": "r²SCAN", "starting_structure": "a calculated one from the Alexandria database"}, "ground_state": {"method": "r²SCAN", "program": "our DFT code", "energy_above_hull_meV_per_atom": 52, "magnetic_order": "none"}, "run_times": {"this_property": ["Our DFT code, r²SCAN single point with Bader charges (9 atoms, 384 k-points): 41 s on 4 vCPUs (Intel Xeon)."]}}